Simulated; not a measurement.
{"formula": "Ti6BTe2", "space_group": "P-62m", "property": "optical response and colour of a metal", "method": {"name": "r²SCAN", "program": "dft", "known_error": "In our tests on 21 metals, its reflectance near 633 nm missed the measured one by 4 percentage points in the median, but by 19 to 28 in copper, TiN and AuAl₂, and in an earlier test by 38 in VN."}, "notes": ["The spectrum is that of independent particles, without local fields or spin–orbit coupling. The free electrons' damping isn't calculated, but taken as 0.1 eV. The transitions between bands are smeared by 0.1 eV, and their lifetimes, which would smooth peaks and dips, are left out.", "A reflectance is a flat surface's at normal incidence, and the colour is that of its mirror reflection in daylight. They and ε are means over polarisations. The film is free-standing and has that mean ε, and the sunlight is AM1.5G. The sphere is far smaller than the wavelength, and a value for a range is a mean over photon energy. The dip is the lowest clear local minimum from 390 to 750 nm, and its place is only rough.", "These are the figures of the magnetic order that is given, and can change much with that order. The plasma energy and colour can be far off if the moments are false.", "The lowest plasmon is taken as the first energy at which ε₁ rises through zero with an ε₂ under 2, or under 5 if that zero is sharp. The strongest peak of energy loss can lie far higher. Over 8 eV ε₁ often grazes zero, so the plasmon can be many eV wide, and another zero could have counted. Its energy hasn't been tested against measurement."], "caution": "The crystal's structure or ground state is in some doubt; see the notes after the results.", "values": {"unscreened_plasma_energy_of_free_electrons_eV": 1.9, "polarisation_of_plasmon_and_onset": "none, as they are those of the mean ε", "lowest_plasmon_eV": 18.88, "interband_onset_eV": null, "reflectance_percent": {"450 nm": 46, "550 nm": 54, "633 nm": 56, "650 nm": 57}, "permittivity_at_633_nm": {"ε1": -1.2, "ε2": 22}, "dip_in_reflectance": {"wavelength_nm": 440, "reflectance_percent": 46}, "interband_ε2": {"0.5 eV": 53, "0.75 eV": 46, "1 eV": 39, "1.25 eV": 33, "1.5 eV": 30, "2 eV": 21, "3 eV": 15, "5 eV": 11}, "plasmonic_quality_−ε1/ε2_at_633_nm": 0.06, "colour_CIELAB": {"L*": 78, "a*": 2, "b*": 6, "C*": 6}, "sunlight_absorbed_by_an_opaque_piece_percent": 44, "daylight_through_a_10_nm_film_percent": 25, "width_of_hyperbolic_range_eV": 0.0, "absorption_of_a_small_sphere_in_water_um2_per_um3": {"400 to 700 nm": 15, "700 to 1350 nm": 4.2}, "mean_interband_ε2_from_800_to_2500_nm": 40}, "structure": {"cell": {"a": 6.983, "c": 3.542}, "sites": [["Ti", "3f", 0.3763, 0, 0], ["Ti", "3g", 0.776, 0, 0.5], ["B", "1a", 0, 0, 0], ["Te", "2d", "1/3", "2/3", 0.5]], "relaxed_in": "r²SCAN", "starting_structure": "a guess, made by putting other elements into another crystal's structure, and relaxing or resizing it with learned potentials"}, "ground_state": {"method": "r²SCAN", "program": "dft", "energy_above_hull_meV_per_atom": 32, "magnetic_order": "ferromagnetic", "kind_of_order_is_decided_in_this_method": false}, "notes_on_the_results": {"notes": ["The free electrons' plasma energy is 1.90 eV (1.9 across c and 2.0 along c). The mean ε₁ first rises through zero at 0.23 eV, but with an ε₂ of 105 that is too damped to count as a plasmon. The lowest zero that is sharp, or has little loss, is the plasmon at 18.88 eV.", "Up to 8 eV, the mean ε₂ of the transitions between bands has a local peak of 12 at 4.9 eV. It is already over 1 at 0.3 eV, the lowest energy that is looked at, so no onset is given. A clear window, in which it stays under 1 just above the plasmon, is looked for only where the plasmon lies under 5 eV.", "At 633 nm, by axis, ε is 0.32 + 21i across c and −4.4 + 22i along c. Depending on the polarisation, it reflects 55% across c and 59% along c, a contrast of 5 points by the unrounded values.", "Between 0.5 and 5 eV, a small sphere of it in water absorbs with its most prominent peak at 3.89 eV, where its cross-section for each volume is 43 μm² per μm³ and ε is −0.29 + 8.1i for the polarisation that absorbs most. The sphere's plasmon needs ε₁ near −3.5 and a small ε₂.", "From 4.93 eV to 5.66 eV, ε₁ is negative for one polarisation and positive for another, and that is the widest of several such stretches. But to count as hyperbolic it has to be larger in size than ε₂ in both, and no such range is 0.05 eV wide. Within that stretch it comes nearest at 5.04 eV, where ε is −1.1 + 11i across c and 3.1 + 10i along c.", "The remaining notes are on the crystal's structure and ground state.", "The magnetic order is undecided, since the lowest states are too close to rank with confidence. DFT often gives a metal weak moments that the real one lacks, so this one's may not be real."]}, "run_times": {"this_property": ["r²SCAN single point with independent-particle optics (9 atoms, 686 k-points, 131 bands, k·p interpolation between the k-points, spin-polarised): 2.7 min on 4 vCPUs (AMD EPYC)."]}}